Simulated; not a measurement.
{"formula": "C13H12Cl2N2OZn", "space_group": "P-1", "property": "Bader charges", "method": {"name": "r²SCAN+rVV10, with Bader's analysis of the density", "program": "our DFT code", "known_error": "In our tests on over 100 crystals, our DFT code's and VASP's mean charges of an element differed by 0.01 e in the median, and by about 0.3 e at most, in perchlorates, where our DFT code's match a calculation with all the electrons."}, "notes": ["Sites are numbered by element in the order of the structure's list, and are given only where an element's atoms differ by 0.05 e or more.", "A Bader charge is not an oxidation state: in a salt it's usually smaller, and in an alloy it also counts how the atoms share the space.", "Our own script averages the atoms' charges, and gives any maximum of the density on a bond between two like atoms of a non-metal or metalloid to those atoms.", "The remaining notes are on the crystal's structure and ground state.", "In a crystal of molecules, the gap in r²SCAN+rVV10 was typically 35 to 45% narrower than by G₀W₀ in our tests."], "structure": {"cell": {"a": 8.005, "b": 9.03, "c": 10.727, "alpha": 87.63, "beta": 77.08, "gamma": 64.55}, "sites": [["N", "2i", 0.0254, 0.3286, 0.4088], ["N", "2i", 0.0578, 0.5145, 0.212], ["H", "2i", 0.0604, 0.9398, 0.7919], ["H", "2i", 0.0575, 0.2171, 1.0165], ["H", "2i", 0.2004, 0.8316, 0.0208], ["H", "2i", 0.2395, 0.9258, 0.2814], ["H", "2i", 0.2669, 0.6788, 0.8938], ["H", "2i", 0.2633, 0.5814, 0.5896], ["H", "2i", 0.2633, 0.7442, 0.46], ["H", "2i", 0.3163, 0.1735, 0.5067], ["H", "2i", 0.3386, -0.0103, 0.6871], ["H", "2i", 0.368, 0.215, 0.9301], ["H", "2i", 0.4077, 0.3892, 0.7447], ["H", "2i", 0.438, 0.6767, 0.9749], ["Zn", "2i", 0.2613, 0.336, 0.2883], ["C", "2i", 0.0255, 0.228, 0.5123], ["C", "2i", 0.0503, 0.022, 0.7142], ["C", "2i", 0.0779, 0.6087, 0.1165], ["C", "2i", 0.0748, 0.2917, 0.9377], ["C", "2i", 0.119, 0.9016, 0.3267], ["C", "2i", 0.1144, 0.4826, 0.739], ["C", "2i", 0.1256, 0.5845, 0.632], ["C", "2i", 0.1323, 0.7991, 0.4273], ["C", "2i", 0.1951, 0.151, 0.5538], ["C", "2i", 0.2075, 0.0485, 0.6546], ["C", "2i", 0.25, 0.2914, 0.8885], ["C", "2i", 0.2726, 0.3869, 0.7865], ["C", "2i", 0.2896, 0.7035, 0.9859], ["O", "2i", 0.2543, 0.5954, 0.0791], ["Cl", "2i", 0.4012, 0.1094, 0.1593], ["Cl", "2i", 0.4586, 0.3866, 0.3727]], "relaxed_in": "r²SCAN+rVV10", "starting_structure": "a measured one from the Crystallography Open Database"}, "values": {"mean_charges_e": {"N": -1.36, "H": 0.08, "Zn": 1.19, "C": 0.23, "O": -1.16, "Cl": -0.68}, "charges_of_unlike_sites_e": {"H1": 0.03, "H2": 0.09, "H3": 0.04, "H4": 0.09, "H5": 0.05, "H6": 0.14, "H7": 0.08, "H8": 0.07, "H9": 0.09, "H10": 0.13, "H11": 0.11, "H12": 0.09, "C1": 0.39, "C2": -0.05, "C3": 1.21, "C4": 0.0, "C5": -0.03, "C6": 0.51, "C7": 0.68, "C8": -0.02, "C9": -0.04, "C10": -0.02, "C11": 0.0, "C12": -0.01, "C13": 0.42}, "mean_basin_volumes_Å3": {"N": 13.3, "H": 6.6, "Zn": 11.9, "C": 10.2, "O": 14.5, "Cl": 33.7}}, "ground_state": {"method": "r²SCAN+rVV10", "program": "our DFT code", "energy_above_hull_meV_per_atom": 217, "magnetic_order": "none"}, "notes_on_the_results": {"notes": ["The basins leave out 3% of the cell, where the density is under 0.001 electrons per bohr³.", "The remaining notes are on the crystal's structure and ground state.", "Its volume ends 7% smaller than in the measured structure from which it began. The calculation leaves out thermal and zero-point expansion."]}, "run_times": {"this_property": ["Our DFT code, r²SCAN+rVV10 single point with Bader charges (62 atoms, 60 k-points): 41 s on 16 vCPUs (AMD EPYC)."]}}